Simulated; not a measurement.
{"formula": "La2(SO4)3", "space_group": "R-3c", "property": "lattice thermal conductivity", "of": {"temperature_K": 300}, "method": {"name": "the phonons' Boltzmann equation with three-phonon, four-phonon and isotope scattering, and wave-like tunnelling between branches, on forces from r²SCAN", "program": "The DFT code, phono3py 4.13 and FourPhonon 1.3, with our own scripts for the force constants", "known_error": "In our tests near 300 K, some in PBEsol, crystals that were too anharmonic for this method or had imaginary modes came out at 0.3 to 4 times the measured value."}, "notes": ["The crystal is taken as perfectly ordered, and any mixing of its elements on one kind of site, as in a solid solution, would usually lower the conductivity, and greatly if their masses differ widely.", "An element's sites are numbered in the order in which the structure lists them.", "Wavevectors q are in the reciprocal axes of the conventional cell.", "The remaining notes are on the crystal's structure and ground state.", "The gap in r²SCAN is typically 20 to 30% too narrow, by our tests."], "caution": "Some of these results are doubtful; see the notes after them.", "structure": {"cell": {"a": 9.681, "c": 24.652}, "sites": [["La", "12c", 0, 0, 0.1412], ["S", "18e", 0.2809, 0, 0.25], ["O", "36f", 0.0351, 0.2266, 0.9091], ["O", "36f", 0.0233, 0.2053, 0.2016]], "relaxed_in": "r²SCAN", "starting_structure": "a calculated one from the Materials Project"}, "values": {"conductivity_W_per_m_K": null}, "ground_state": {"method": "r²SCAN", "program": "dft", "energy_above_hull_meV_per_atom": 42, "magnetic_order": "none"}, "notes_on_the_results": {"notes": ["The conductivity isn't settled, since at 300 K the calculated widths of its phonons are on average 53.6% of their frequencies, counting none as over 100%, and we trust this perturbation theory only up to 8%. Without four-phonon scattering, whose calculated rates are unsure once they are so high, the mean width would be 13.5%. The fitted force constants give no imaginary phonon.", "The solution itself came to 1.63 W/(m K), as a mean over directions. That and the figures below may be far off, and count as no values. In our tests, crystals that were too anharmonic mostly came out at 0.4 to 0.9 times their measured conductivities, but CuI at 4 times. The force constants were fitted to the forces in 44 randomly displaced supercells, with Born charges found by perturbation theory with r²SCAN.", "By direction, the solution came to 1.53 W/(m K) in the plane of a and b, and 1.84 along c.", "The heat capacity is 1.40 MJ/(m³ K). In displacements as large as classical thermal motion's, the cubic forces are 13% of the harmonic ones. The strongest bonds set that figure, which says little of a loosely held atom. Over all the modes, most of which carry little heat, the phonons' widths are on average 53.6% of their frequencies, and would be 13.5% without four-phonon scattering. Four-phonon collisions make 52% of the scattering of those that carry the heat.", "Half of the heat is carried by phonons below 222 cm⁻¹, and nine tenths below 264, in a spectrum that reaches 1244 and whose widest gap runs from 636 to 1043. Half is carried by free paths of over 0.32 nm, in modes that hold 3.0% of the heat capacity. Half is carried by phonons that are faster than 2.1 km/s, and half by those that live longer than 0.25 ps. These medians follow whichever modes still carry the heat, so more scattering can raise them.", "By frequency, 45% of the heat is carried below 200 cm⁻¹, and from there, in steps of 50 cm⁻¹, the shares are 28 and 23%, with 4% above 300. By branch, counted from the lowest at each wavevector, the first 6 carry 3, 3, 0, 0, 0 and 0%, and the other 96 together 93%.", "These are the 8 modes with the largest shares of the heat on this mesh of 225 wavevectors, each with its number of equivalent wavevectors, its frequency, speed and lifetime, and their joint share: branch 48 at q = (1/5, 1/5, 2/3), ×12, 258 cm⁻¹, 2.7 km/s, 0.49 ps, 2.7%; branch 48 at q = (1/5, 2/5, 1/3), ×12, 248 cm⁻¹, 2.6 km/s, 0.48 ps, 2.5%; branch 48 at q = (1/5, 1/5, 1), ×12, 250 cm⁻¹, 2.8 km/s, 0.42 ps, 2.5%; branch 48 at q = (0, 2/5, 2/3), ×6, 247 cm⁻¹, 3.4 km/s, 0.57 ps, 2.4%; branch 48 at q = (1/5, 2/5, 2/3), ×12, 241 cm⁻¹, 2.6 km/s, 0.41 ps, 2.1%; branch 48 at q = (2/5, 1/5, 0), ×12, 253 cm⁻¹, 2.2 km/s, 0.49 ps, 1.9%; branch 48 at q = (1/5, 1/5, 1/3), ×12, 265 cm⁻¹, 2.2 km/s, 0.50 ps, 1.8%; branch 48 at q = (0, 2/5, 1), ×6, 239 cm⁻¹, 3.2 km/s, 0.47 ps, 1.8%. The modes nearest Γ also stand for the longer waves that the mesh misses, so their shares, and those of the lowest frequencies, depend on the mesh. The four-phonon rates are sampled at random, so the lifetime and share of a mode that is scattered mostly that way can be far off.", "It would be 10% higher without four-phonon scattering, the same with one isotope of each element, and the same by relaxation times. Tunnelling between modes gives 97% of it, or 1.6 W/(m K), which is left out of the shares of the heat above. In grains of 100 nm, whose walls scatter every phonon, it is 1.63 W/(m K), or 100% as much. That includes 1.6 W/(m K) of tunnelling, which was calculated again with the walls' scattering added to the modes' widths. Of the heat in those grains, tunnelling aside, half is carried below 222 cm⁻¹ and nine tenths below 264, and the lowest three branches carry 6%. With tunnelling, the conductivity within such a grain is 1.53 W/(m K) along a, 1.53 along b and 1.84 along c. Tunnelling isn't calculated again for the mean values without four-phonon scattering and with one isotope of each element, but is held at 1.6 W/(m K).", "By the fitted force constants, the lowest optical mode at Γ is 28 cm⁻¹, with 89% of its kinetic energy on O (64% on O2 and 24% on O1) and 10% on La; and the lowest mode of the waves that double the cell, at q = (1/2, 0, 1/2), is 23 cm⁻¹, with 58% of its kinetic energy on O (32% on O2 and 26% on O1), 22% on La and 20% on S. Under 40 cm⁻¹ the fit can be off by tens of cm⁻¹, and can hide a weak instability. A mode can be low because its atoms are heavy, so these shares needn't show which atom is held most loosely.", "At 300 K its phonons are strongly damped. Heat then also shifts their frequencies, which is left out, and can change the value by a third or more. The widths and the four-phonon share may be too high, and the conductivity too low, since the crystal has stiff bonds, with phonons up to 1244 cm⁻¹, and where such bonds swing, as in a molecular ion, this method can overstate four-phonon scattering.", "In its harmonic spectrum, by frozen waves, a mode at Γ or on the zone's boundary is too soft, beside the calculation's noise, to be sure of its frequency or that it's real.", "The remaining notes are on the crystal's structure and ground state.", "The crystal lies 42 meV per atom above another structure of this formula, one built by analogy with a form of Pr₂S₃O₁₂, in space group C2/c."]}, "run_times": {"this_property": ["Drawing of randomly displaced supercells: 2 s on 4 vCPUs (AMD EPYC).", "r²SCAN single point, 48 runs: from 11 s (102 atoms, 2 k-points) to 55 s (136 atoms, 4 k-points) on 16 vCPUs, summing to 19 min.", "r²SCAN DFPT permittivity and Born charges with their ground state (34 atoms, 16 k-points, further k-points of its own for the field's response): 41 s on 4 vCPUs (Intel Xeon 6975P-C).", "phono3py and FourPhonon, phonon Boltzmann transport with three-phonon scattering and randomly sampled four-phonon processes, after a fit of force constants to given forces (34 atoms, 225 three-phonon q-points): 5.9 min on 16 vCPUs (Intel Xeon).", "Together these used 6.6 vCPU-hours."]}}